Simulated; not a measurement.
{"formula": "Ag8SnSe6", "space_group": "Pmn2_1", "property": "refractive index and optical absorption", "method": {"name": "r²SCAN by independent particles, moved to HSE06's gap, without excitons, local fields, phonons or spin–orbit coupling", "program": "dft", "known_error": "In our tests on 54 crystals with direct gaps over 1.2 eV, it missed the refractive index measured below the gap by 3% on average, while Abbe numbers were about a quarter too high, and absorption near the edge was often only half the measured."}, "notes": ["The onsets share the error of HSE06's gap. In our tests on 80 compounds of Cu or Ag, HSE06 missed the measured gap by 0.35 eV on average, and was usually too narrow.", "The remaining notes are on the crystal's structure and ground state.", "A crystal with this formula and space group has been made, but this one began from another, predicted structure, and needn't have the same arrangement of atoms.", "r²SCAN puts Cu's and Ag's filled d levels too high, so such a compound's gap is typically 0.6 to 1.1 eV too narrow, and can close."], "caution": "Some of these results are doubtful; see the notes after them.", "values": {"refractive_index_at_long_wavelengths": 3.01, "electronic_permittivity": 9.08, "refractive_index_at_589_nm": 3.24, "refractive_index_at_589_nm_by_polarisation": {"along a": 3.31, "along b": 3.19, "along c": 3.21}, "birefringence_at_long_wavelengths": 0.024, "birefringence_at_589_nm": 0.123, "abbe_number": null, "onset_of_direct_absorption_at_1_per_μm_eV": 0.95, "onset_above_band_gap_eV": 0.12, "onset_of_direct_absorption_at_10_per_μm_eV": 2.45, "direct_absorption_at_589_nm_per_μm": 6.9, "efficiency_of_an_ideal_solar_cell_0.5_μm_thick_by_direct_absorption_percent": 24.9}, "structure": {"cell": {"a": 8.06, "b": 7.844, "c": 11.019}, "sites": [["Ag", "2a", 0, 0.1218, 0], ["Ag", "2a", 0, 0.2104, 0.429], ["Ag", "4b", 0.1922, 0.0343, 0.2228], ["Ag", "4b", 0.2176, 0.6667, 0.0982], ["Ag", "4b", 0.2121, 0.6118, 0.824], ["Sn", "2a", 0, 0.7487, 0.475], ["Se", "2a", 0, 0.0051, 0.6129], ["Se", "2a", 0, 0.3131, 0.2028], ["Se", "2a", 0, 0.5004, 0.6221], ["Se", "2a", 0, 0.7912, 0.9556], ["Se", "4b", 0.2404, 0.2536, 0.8478]], "relaxed_in": "r²SCAN", "starting_structure": "a calculated one from the Open Quantum Materials Database"}, "ground_state": {"method": "r²SCAN", "program": "dft", "energy_above_hull_meV_per_atom": 0, "magnetic_order": "none"}, "notes_on_the_results": {"notes": ["Every transition is moved up by 0.46 eV, which makes the least direct gap 0.83 eV, as in HSE06. That is also its band gap.", "The transition across r²SCAN's least direct gap, at Γ, is allowed: its Kane energy 2|p|²/m is 1.32 eV, as a mean over polarisations (0.00 along a, 3.9 along b and 0.00 along c).", "Some polarisation reaches 1 per μm at 0.85 eV, and at 1.20 eV all of them do, a spread of 0.35 eV. By axis, it is first reached at 1.20 eV along a, 0.85 eV along b and 0.98 eV along c.", "Up to 8 eV, the mean ε₂, smoothed by 0.1 eV, has a peak of 10 at 3.9 eV.", "Light of 589 nm lies above the direct gap, so the index there is the real part of a complex one, which we haven't tested and which can change fast with the wavelength. The mean index rises by 0.2887 from 656 to 486 nm, for an Abbe number of 7.8, which doesn't count, since the crystal absorbs at or near those wavelengths.", "Sunlight (AM1.5G) offers 52.7 mA/cm² above the band gap of 0.83 eV, of which a film 500 nm thick on a mirror, with no reflection at its front, absorbs 49.4. With only the radiative loss of a perfect absorber with that gap, a film's efficiency would be 24.9%. That is as uncertain as the absorption near the edge.", "The shift exceeds the gap that it corrects, so the strength of the absorption near the edge is uncertain."]}, "run_times": {"this_property": ["HSE06 single point with band energies (30 atoms, 24 k-points, bands at 5 k-points): 2.2 min on 32 vCPUs (Intel Xeon).", "HSE06 single point (30 atoms, 24 k-points): 1.7 min on 32 vCPUs (Intel Xeon).", "r²SCAN single point with independent-particle optics (30 atoms, 72 k-points, 36-point k-mesh for the optics, 391 bands, k·p interpolation between the k-points): 2.6 min on 16 vCPUs (Intel Xeon).", "r²SCAN single point with independent-particle optics (30 atoms, 72 k-points, 1 k-point for the optics, 37 empty bands): 2.5 min on 16 vCPUs (Intel Xeon).", "Together these used 3.4 vCPU-hours."]}}